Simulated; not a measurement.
{"fragment": "Cl", "formula": "Cl", "face": "ε-TaN(10-11)", "about": "Part of a network of reactions for the thermal atomic layer deposition of TaN on itself. The slab was cut from the crystal at rev-vdW-DF2's lattice (a = 5.210, c = 2.913 Å), and is 9.2 Å thick, with its lowest 58% of atoms held and N outermost. In rev-vdW-DF2 it had the lowest surface energy of 12 endings with the film's own formula, of 4 low-index faces that aren't polar, each in its smallest cell. In rev-vdW-DF2's tests of this slab with Cl, CO and an adatom, a finer k-mesh than the energies' moved an energy of adsorption by up to 0.02 eV (0.7%), a wider cell (where the site was the same) by 0.006 eV (0.3%), and more held layers by 0.03 eV (1.1%), where the percentages are of those energies' mean size. Vibrations are taken on a rigid slab, so by the reduced mass the stretch of a bond to one of its N, other than H's, can be a quarter or more too low. The film is taken to be this form of the crystal, though it may grow in another, or be amorphous.", "method": "Plane-wave PAW DFT. rev-vdW-DF2 made the structures and vibrations, from starts that learned potentials proposed, and r²SCAN+rVV10, optB88-vdW and RPBE are single points on those structures. optB88-vdW is close kin to rev-vdW-DF2, so their agreement shows little, and RPBE has no dispersion, so it binds large fragments too weakly. A star marks what is adsorbed. Each fragment is alone in its cell on a clean face, where a film that grows is crowded and rough. Energies are electronic, with no zero-point energy unless they say so. The slab is Ta48N48, with its lowest 56 atoms held, in a cell of 1.12 nm² by 22.5 Å, with a dipole correction. Its k-mesh is 2×2 shifted for structures and 3×3 shifted for energies, which are extrapolated from a Gaussian smearing of 0.2 eV. Each energy had a search for lower electronic states. rev-vdW-DF2's also tested for a magnet, and the other methods have spin only where it found one. Free molecules and solids were relaxed in rev-vdW-DF2 too, in cells and meshes of their own, and each method has one cutoff for them and the slab. Atoms count as bonded within 1.22 times the sum of their covalent radii plus 0.1 Å, and hollows of different stacking aren't told apart. Wavenumbers are with the slab held still, so by the reduced mass the stretch of a bond to one of its atoms is too low, by up to about half where that atom is much the lighter.", "search": "The learned potential PET-MAD relaxed 32 starts, which were made by docking it at random sites. Another learned potential relaxed 48 more starts. DFT relaxed 2 of the proposed structures.", "known_errors": ["Against 9 binding energies of H, O and small molecules on Ru, Rh and Ir, derived from measurements, the mean absolute error was 0.33 eV (29% of the mean size) in rev-vdW-DF2, 0.49 (43%) in r²SCAN+rVV10, 0.33 (29%) in optB88-vdW and 0.29 (25%) in RPBE. In rev-vdW-DF2, all of them were too strong. RPBE's error is mostly that of NH₃ and two alkanes, which it binds too weakly or not at all. In rev-vdW-DF2, 7 differences between them of over 0.2 eV (0.61 on average) were 25% off, and 100% had the right sign. So rev-vdW-DF2 missed our pass mark (0.2 eV and 25%, with differences under 50% off and 85% right in sign). Trends between faces are barely tested. No measured case had a halogen, a precursor or a large ligand, or was on Mo or a compound.", "A random 75 early fragments were searched again, about three times as hard and from another seed. In rev-vdW-DF2 that found a state over 0.1 eV lower (3% of a mean formation energy) in 6 of them, by at most 0.8 eV. The larger ones among them had had about 50 to 65 starts on PET-MAD, where later ones have 112."], "adsorption_energy_eV": {"reaction": "Cl(g) → Cl*", "unpaired_electrons_in_the_gas": 1, "rev-vdW-DF2": -4.77, "r²SCAN+rVV10": -4.95, "optB88-vdW": -4.78, "RPBE": -4.26, "range": "0.69 eV, 15% of their mean size (0.18 eV without RPBE)", "signs": "agree"}, "formation_energy_eV": {"reaction": "HCl(g) → Cl* + 0.5 H2(g)", "rev-vdW-DF2": -2.49, "r²SCAN+rVV10": -2.68, "optB88-vdW": -2.58, "RPBE": -2.06, "range": "0.62 eV, 25% of their mean size (0.19 eV without RPBE)", "signs": "agree"}, "desorption": {"about": "Whole, by detailed balance with an ideal gas, assuming that every collision sticks with no barrier, on 15 sites a nm². It may react sooner. The adsorbate's atoms vibrate harmonically on a rigid slab, with imaginary modes and those under 50 cm⁻¹ raised to that, which understates the entropy of what is loosely bound.", "°C": [200, 300, 400], "rev-vdW-DF2_zero_point_change_on_adsorbing_eV": 0.03, "free_energy_of_adsorption_at_10_Pa_eV": {"rev-vdW-DF2": [-3.77, -3.57, -3.37], "r²SCAN+rVV10": [-3.96, -3.75, -3.55], "optB88-vdW": [-3.79, -3.58, -3.38], "RPBE": [-3.27, -3.06, -2.86]}, "log10_rate_constant_per_s": {"rev-vdW-DF2": [-36.1, -27.3, -21.1], "r²SCAN+rVV10": [-38.0, -28.9, -22.5], "optB88-vdW": [-36.2, -27.4, -21.2], "RPBE": [-30.6, -22.8, -17.3], "range": [7.4, 6.1, 5.2], "range_without_RPBE": [1.9, 1.6, 1.4]}}, "in_rev-vdW-DF2": {"bonded": "Cl to 2 Ta", "bonds_to_the_slab_Å": {"Cl1–Ta(s)": [2.46, 2.79]}, "bader_charge_e": -0.64, "work_function_eV": {"clean": 4.28, "with_it": 4.46}, "d_band_centre_of_the_bonded_atoms_when_clean_eV": 0.88, "largest_move_of_a_slab_atom_Å": 0.07, "wavenumbers_cm-1": "82 115 263", "structure_Å": "Cl1 0.00 0.00 1.30; Ta(s) -1.36 -1.18 -0.83; Ta(s) 0.88 1.42 -0.50"}, "run_times": ["a search for a fragment's poses with the learned potential PET-MAD (97 atoms): 134 s on 16 vCPUs (Intel Xeon).", "relaxations with a learned potential, and not DFT (97 atoms): 4 s on one shared H100.", "rev-vdW-DF2 relaxation of a slab, 3 runs (96 to 97 atoms): 72 to 223 s each on 16 vCPUs (AMD EPYC, Intel Xeon).", "rev-vdW-DF2 single point on a slab, with a search for lower electronic states, 3 runs (96 to 97 atoms): 37 to 658 s each on 16 vCPUs (AMD EPYC, Intel Xeon).", "r²SCAN+rVV10 single point on a slab, with a search for lower electronic states, 2 runs (96 to 97 atoms): 198 to 267 s each on 16 vCPUs (AMD EPYC).", "optB88-vdW single point on a slab, with a search for lower electronic states, 2 runs (96 to 97 atoms): 66 to 104 s each on 16 vCPUs (AMD EPYC).", "RPBE single point on a slab, with a search for lower electronic states, 2 runs (96 to 97 atoms): 85 to 191 s each on 16 vCPUs (AMD EPYC, Intel Xeon).", "rev-vdW-DF2 force constants of an adsorbate by finite differences in the DFT code (97 atoms): 354 s on 16 vCPUs (Intel Xeon)."]}